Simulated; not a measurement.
{"step": "HI* → H* + I*", "covered_by": "I*, 6 in the cell, or 5.8 a nm²", "face": "Ir(111)", "about": "Part of a network of reactions for the thermal atomic layer deposition of Ir on itself. The slab was cut from the crystal at rev-vdW-DF2's lattice (a = 3.859 Å), and is 11.1 Å thick, with its lowest 67% of atoms held. In rev-vdW-DF2's tests of this slab with Cl, CO and an adatom, a finer k-mesh than the energies' moved an energy of adsorption by up to 0.02 eV (1.0%), a wider cell (where the site was the same) by 0.05 eV (2.3%), and more held layers by 0.06 eV (2.9%), where the percentages are of those energies' mean size.", "method": "Plane-wave PAW DFT in our DFT code. rev-vdW-DF2 made the structures and vibrations, from starts that learned potentials proposed, and r²SCAN+rVV10, optB88-vdW and RPBE are single points on those structures. optB88-vdW is close kin to rev-vdW-DF2, so their agreement shows little. RPBE has no dispersion, so it binds large fragments too weakly, to the slab and to each other. A star marks what is adsorbed. Energies are electronic, with no zero-point energy unless they say so. PET-MAD ran with D3 dispersion. The slab is Ir96, with its lowest 64 atoms held, in a cell of 1.03 nm² by 27.5 Å, with a dipole correction. Its k-mesh is 2×2 shifted for structures and 3×3 shifted for energies, which are extrapolated from a Gaussian smearing of 0.2 eV. Each energy had a search for lower electronic states. rev-vdW-DF2's also tested for a magnet, and the other methods have spin only where it found one. In a bond or a structure the slab's atoms are marked (s) and the layer's (l), and z is from the slab's highest atom under the layer alone. Atoms count as bonded within 1.22 times the sum of their covalent radii plus 0.1 Å, and hollows of different stacking aren't told apart. Wavenumbers are with the slab held still, so by the reduced mass the stretch of a bond to one of its atoms is too low, by up to about half where that atom is much the lighter. The layer is held still too, so the stretch of a heavy atom's bond to one of its light atoms can be several times too low. The layer's copies are spectators, and whatever the equation names is added to them. Every structure has that same count, which stay whole on the slab but are arranged anew, and its energy is taken against the layer alone, as its own search arranged it, which needn't be the lowest way. What is added can squeeze the spectators into the rest of a small cell, which can cost more than on a wide face at this coverage. Only a metal atom that is added, bare or in a complex, may bond to spectators, and not if one of its ligands is their like. Any other bond to one counts as another species, and so as another step. Whether such a layer would form, or last at a process's temperature, isn't tested here. Each reactant and product is at its lowest found, in a cell of its own with the whole layer.", "the_layer_alone_in_rev-vdW-DF2": {"copies_by_their_bonds": {"I to 3 Ir": 4, "I to 2 Ir": 1, "I to 1 Ir": 1}}, "search": "The learned potential PET-MAD began 18 scans and 40 guesses with the bonds half made, tried tops in 80 further arrangements of the spectators, and refined the lowest. DFT tried 2 of its lowest paths, and a lower one may exist. Moves between sites, of the spectators too, are taken to be faster than the step.", "known_errors": ["Against 15 barriers of small molecules on Ru, Rh, Ir and NiAl, derived from measurements (three are those of functionals that match molecular beams, one of them RPBE), the mean absolute error was 0.41 eV (46% of the mean size) in rev-vdW-DF2, 0.50 (55%) in r²SCAN+rVV10, 0.35 (39%) in optB88-vdW and 0.16 (18%) in RPBE. On average rev-vdW-DF2 put the 7 from the gas 0.56 eV (77%) too low, the 5 splittings on the surface 0.29 eV (31%) too low and the 3 recombinations 0.28 eV (22%) too high. In rev-vdW-DF2, 29 differences between them of over 0.2 eV (0.87 on average) were 58% off, and 86% had the right sign. So rev-vdW-DF2 missed our pass mark (0.2 eV and 25%, with differences under 50% off and 85% right in sign). RPBE met it. Trends between faces are barely tested. No measured case had a halogen, a precursor or a large ligand, or was on Mo or a silicide.", "That check is of clean faces. Among spectators only two values were checked, water's binding among O on Ru and CO's barrier to burning among O on Rh (with 0.44 of a layer, against the measured 0.5), and the mean absolute error was 0.18 eV (20% of the mean size) in rev-vdW-DF2, 0.33 (37%) in r²SCAN+rVV10, 0.18 (21%) in optB88-vdW and 0.27 (30%) in RPBE. These are too few for a pass.", "A lower arrangement may exist. A fragment that is no step's reactant has seldom had such a start.", "Of 161 random states and tops on covered faces, a search twice as long from another seed found one lower by over 0.1 eV for 29 (18%), by 1.12 eV at most, and only a higher one for 25. It found one for 1 of the 2 that had none.", "In 14 random cases with no spin in the narrower cells, VASP's r²SCAN+rVV10 gave the saddles' heights over their two ends within 0.008 eV of this program's on average (1.0% of their mean size), and 0.04 eV at worst."], "outcome": "The top is a saddle that was converged on DFT's forces, with a negative curvature along its mode. DFT relaxations from its two sides gave the structures before and after it. Those could stop at 0.05 eV/Å, so either may be a shelf and no true minimum.", "top_above_the_reactants_eV": {"covered": {"rev-vdW-DF2": 0.14, "r²SCAN+rVV10": 0.12, "optB88-vdW": 0.16, "RPBE": 0.23, "range": "0.11 eV, 68% of their mean size (0.04 eV without RPBE)"}}, "top_above_the_free_molecule_eV": {"covered": {"rev-vdW-DF2": -0.68, "r²SCAN+rVV10": -0.79, "optB88-vdW": -0.69, "RPBE": 0.15, "range": "0.94 eV, 163% of their mean size (0.11 eV without RPBE)", "signs": "differ, but only by RPBE's"}}, "top_above_the_products_eV": {"covered": {"rev-vdW-DF2": 1.05, "r²SCAN+rVV10": 1.22, "optB88-vdW": 1.04, "RPBE": 0.88, "range": "0.34 eV, 32% of their mean size (0.18 eV without RPBE)"}}, "reaction_energy_eV": {"covered": {"rev-vdW-DF2": -0.91, "r²SCAN+rVV10": -1.1, "optB88-vdW": -0.87, "RPBE": -0.65, "range": "0.45 eV, 51% of their mean size (0.23 eV without RPBE)", "signs": "agree"}}, "rates": {"about": "By transition-state theory, at kT/h over the highest in free energy of the top and the two sides, with no tunnelling, diffusion or count of equivalent paths. Where two fragments meet, a constant is per site, and is to be multiplied by both coverages. The adsorbate's atoms vibrate harmonically on a rigid slab, with imaginary modes and those under 50 cm⁻¹ raised to that, which understates the entropy of what is loosely bound. They leave out the layer's own vibrations and the entropy of its arrangements.", "°C": [200, 300, 400], "forward": {"rev-vdW-DF2_zero_point_change_to_the_top_eV": -0.02, "rev-vdW-DF2_prefactor_over_the_top_at_300_°C_per_s": "7.7e+12", "log10_rate_constant_per_s": {"rev-vdW-DF2": [11.5, 11.8, 12.0], "r²SCAN+rVV10": [11.7, 12.0, 12.1], "optB88-vdW": [11.3, 11.6, 11.8], "RPBE": [10.6, 11.0, 11.4], "range": [1.1, 1.0, 0.7], "range_without_RPBE": [0.4, 0.4, 0.3]}}, "backward": {"rev-vdW-DF2_zero_point_change_to_the_top_eV": -0.08, "rev-vdW-DF2_prefactor_over_the_top_at_300_°C_per_s": "2.6e+13", "log10_rate_constant_per_s": {"rev-vdW-DF2": [3.0, 4.9, 6.2], "r²SCAN+rVV10": [1.2, 3.4, 5.0], "optB88-vdW": [3.2, 5.0, 6.3], "RPBE": [4.8, 6.4, 7.5], "range": [3.6, 3.0, 2.5], "range_without_RPBE": [2.0, 1.6, 1.3]}}, "from_the_gas": {"about": "Of an ideal gas that is trapped at every collision, and then either leaves or takes this step, on 15 sites a nm². It assumes a free way to where the path begins, which may be a ready hole in the layer, so the real chance may be orders of magnitude lower.", "collisions_per_site_and_s_at_10_Pa": [7100.0, 6500.0, 6000.0], "log10_chance_per_collision_if_the_way_in_is_free": {"rev-vdW-DF2": [0.0, 0.0, 0.0], "r²SCAN+rVV10": [0.0, 0.0, 0.0], "optB88-vdW": [0.0, 0.0, 0.0], "RPBE": [-3.7, -3.3, -3.0], "range": [3.7, 3.3, 3.0], "range_without_RPBE": [0.0, 0.0, 0.0]}}}, "in_rev-vdW-DF2": {"apart": {"HI*": "H to 1 Ir", "H*": "H to 1 Ir", "I*": "I to 3 Ir"}, "along_the_path": {"before": {"eV_against_the_top_on_the_structures_mesh": -0.15, "parting_I1–H2_Å": 2.11, "bonded": "H to 1 Ir"}, "top": {"eV_against_the_top_on_the_structures_mesh": 0.0, "parting_I1–H2_Å": 2.16, "bonded": "H to 1 Ir"}, "after": {"eV_against_the_top_on_the_structures_mesh": -0.52, "parting_I1–H2_Å": 2.68, "bonded": "I to 1 Ir; H to 3 Ir"}}, "at_the_top": {"bonds_to_the_slab_Å": {"H2–Ir(s)": [1.67]}, "bader_charge_e": -0.31, "bader_charges_e": {"I1": -0.3, "H2": -0.01}, "work_function_eV": {"the_layer_alone": 4.55, "with_it": 4.96}, "wavenumbers_cm-1": "282i 38 47 111 226 1512", "to_the_nearest_spectators_Å": ["I1–I(l) 3.69", "I1–I(l) 3.96", "I1–I(l) 4.10"], "structure_Å": "I1 0.00 0.00 3.37; H2 0.21 0.81 1.37; Ir(s) -0.26 0.02 -0.02; I(l) -3.06 -1.63 2.12; I(l) -2.98 2.36 2.26; I(l) 3.84 0.78 2.14"}}, "doubts": ["The barrier to getting through the layer from the gas has no estimate here, and may be what limits this step."], "run_times": ["a search for a fragment's layers with the learned potential PET-MAD (106 atoms): 1,643 s on 16 vCPUs (AMD EPYC).", "anneals by molecular dynamics, and relaxations with a learned potential, and not DFT (102 atoms): 94 s on one shared H100.", "relaxations with a learned potential, and not DFT (102 atoms): 1 s on one shared H100.", "rev-vdW-DF2 relaxation of a slab in our DFT code, 4 runs (102 atoms): 122 to 222 s each on 16 vCPUs (AMD EPYC).", "rev-vdW-DF2 single point on a slab in our DFT code, with a search for lower electronic states, 3 runs (102 to 104 atoms): 68 to 807 s each on 16 vCPUs (AMD EPYC, Intel Xeon).", "a search for a fragment's poses with the learned potential PET-MAD (98 atoms): 182 s on 16 vCPUs (AMD EPYC).", "a search for a fragment's poses among spectators with the learned potential PET-MAD (104 atoms): 295 s on 16 vCPUs (AMD EPYC).", "a search for a step's saddles with the learned potential PET-MAD (104 atoms): 2,141 s on 16 vCPUs (Intel Xeon).", "rev-vdW-DF2 search for a saddle and its ends in our DFT code, with the learned potential PET-MAD choosing the steps (104 atoms): 2,213 s on 16 vCPUs (Intel Xeon).", "r²SCAN+rVV10 single point on a slab in our DFT code, with a search for lower electronic states, 2 runs (102 to 104 atoms): 312 to 647 s each on 16 vCPUs (AMD EPYC, Intel Xeon).", "optB88-vdW single point on a slab in our DFT code, with a search for lower electronic states, 2 runs (102 to 104 atoms): 108 to 172 s each on 16 vCPUs (AMD EPYC, Intel Xeon).", "RPBE single point on a slab in our DFT code, with a search for lower electronic states, 2 runs (102 to 104 atoms): 91 to 108 s each on 16 vCPUs (AMD EPYC, Intel Xeon).", "rev-vdW-DF2 force constants of an adsorbate by finite differences in our DFT code (104 atoms): 314 s on 16 vCPUs (AMD EPYC)."]}